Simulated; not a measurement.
{"formula": "Fe2CoAl", "space_group": "Immm", "property": "orbital make-up of the electronic states", "method": {"name": "r²SCAN, with Löwdin's projections of the states", "program": "our DFT code", "known_error": "In our tests on 61 crystals, our DFT code and VASP agreed within 0.05 eV on a centre and 1 point on a share nine times in ten, but another choice of orbitals often changes a share by 10 to 60% of itself, and typically moves a centre by 0.1 eV, or by 0.3 for an early metal's d and 0.7 for a metal's p."}, "notes": ["Our DFT code projects the states on free atoms' orbitals, made orthogonal by Löwdin's method, and our own script averages over energy, so counts and shares are approximate.", "A shell's centre is the mean energy of the middle 80% of its filled states, over all its element's atoms, and its marks are the means around their 10% and 90% points. Its count includes its share of the bonds, so a formally empty shell has one too.", "Energies are from the Fermi level, and states are counted down to −12 eV, or −17 for Al 3p. A shell may have gaps between its marks, so its centre is a mean and needn't be a level. Weight in a distant band can pull a mark far out, and the centre too.", "Densities of states are of both spins, and are converged to about 5%, except beside narrow peaks and in dips. Those at the Fermi level are averaged over about 0.1 eV, so beside a steep edge they take in its tail.", "The rest of the states lies in shells that aren't named, such as most elements' outer s, or in no orbital, as between the atoms. Most metals' empty p shells aren't projected on, so their neighbours' counts and shares take in part of that weight.", "The remaining notes are on the crystal's structure and ground state.", "r²SCAN puts the magnetic metals Cr, Fe and Co too low in energy beside many of their compounds, so one that has been made can seem unstable, most of all where that element is among its competing phases.", "r²SCAN can give a metal moments that are too large, or that the real one lacks, and can choose the wrong order."], "values": {"filled_shells": {"Fe 3d": {"electrons_per_atom": 6.8, "centre_eV": -2.61, "lower_mark_eV": -4.6, "upper_mark_eV": -0.8}, "Co 3d": {"electrons_per_atom": 7.9, "centre_eV": -2.38, "lower_mark_eV": -4.3, "upper_mark_eV": -0.9}, "Al 3p": {"electrons_per_atom": 2.6, "centre_eV": -3.95, "lower_mark_eV": -7.1, "upper_mark_eV": -1.1}}, "states_at_the_fermi_level_per_eV_per_atom": 0.57, "mean_states_per_eV_per_atom_in_ranges_from_the_fermi_level": {"−1.5 to 0 eV": 0.96, "−0.3 to 0 eV": 0.68, "0 to 0.3 eV": 0.47, "0 to 1.5 eV": 0.5}, "shares_at_the_fermi_level_percent": {"Fe 3d": 52, "Co 3d": 26, "Al 3p": 10, "the rest": 12}, "states_at_the_fermi_level_per_eV_per_atom_of_its_element": {"Fe 3d": 0.59, "Co 3d": 0.59, "Al 3p": 0.22}}, "structure": {"cell": {"a": 2.912, "b": 3.996, "c": 8.152}, "sites": [["Fe", "4i", 0, 0, 0.2376], ["Co", "2b", 0, 0.5, 0.5], ["Al", "2d", 0.5, 0, 0.5]], "relaxed_in": "r²SCAN", "starting_structure": "a calculated one from the Alexandria database"}, "ground_state": {"method": "r²SCAN", "program": "our DFT code", "energy_above_hull_meV_per_atom": 51, "magnetic_order": "ferromagnetic"}, "notes_on_the_results": {"notes": ["Within 1.5 eV of the Fermi level the density of states, per eV and atom and averaged over about 0.1 eV, is highest (1.47) at −1.20 eV. Within 1.5 eV of the Fermi level it is lowest (0.39) at +0.40 eV."]}, "run_times": {"this_property": ["Our DFT code, r²SCAN single point with density of states (4 atoms, 13×13×13 k-mesh, 24×24×24 k-mesh for the density of states, spin-polarised): 41 s on 16 vCPUs (AMD EPYC)."]}}